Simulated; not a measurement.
{"formula": "AgCu2NbSe4", "space_group": "P-42m", "property": "point defect", "of": {"defect": "Nb vacancy"}, "method": {"name": "r²SCAN+rVV10 supercell at one k-point, searched from several starting structures in PBEsol, corrected for its size, and set against HSE06's band edges", "program": "VASP 6.6.1, with our DFT code for the band edges and the permittivity, and pydefect 0.10.1 for the correction"}, "notes": ["Charges from +3 to −5 were calculated, in a supercell of 48 atoms whose images lie 10.0 Å apart. There, at one mean-value k-point, away from Γ, VASP relaxed 50 defect structures with PBEsol, and then, with r²SCAN+rVV10, the best at each charge that the defect held. A relaxation stops, often at its first step in the second functional, once it is predicted to gain under 4 meV more in the first or 8 meV in the second, and that gain is counted. One that runs out of steps may have up to 50 meV left. The size correction (after Kumagai and Oba) uses a static permittivity of 6.4 to 7.2 by axis.", "The remaining notes are on the crystal's structure and ground state.", "r²SCAN+rVV10 puts Cu's and Ag's filled d levels too high, so such a compound's gap is typically 0.6 to 1.1 eV too narrow, and can close."], "caution": "Some of these results are doubtful; see the notes after them.", "structure": {"cell": {"a": 5.649, "c": 6.034}, "sites": [["Ag", "1a", 0, 0, 0], ["Cu", "2f", 0.5, 0, 0.5], ["Nb", "1c", 0, 0, 0.5], ["Se", "4n", 0.2566, 0.2566, 0.274]], "relaxed_in": "r²SCAN+rVV10", "starting_structure": "a calculated one, made by putting other elements into a structure from the Materials Project or the Crystallography Open Database and relaxing it with the learned potential PET-OMat"}, "values": {"host_band_gap_eV": 2.02, "stable_charges": null, "transition_levels": [{"charges": "+1/0", "above_valence_band_eV": null, "below_conduction_band_eV": null}, {"charges": "0/-1", "above_valence_band_eV": null, "below_conduction_band_eV": null}, {"charges": "-1/-2", "above_valence_band_eV": null, "below_conduction_band_eV": null}], "formation_energy_with_fermi_level_at_valence_band_top_eV": {"+1": null, "0": null, "-1": null, "-2": 5.2, "-3": 7.24, "-4": 9.71}, "formation_energy_with_fermi_level_in_mid_gap_eV": null, "growth_for_these_energies": {"favours_the_defect": "most", "chemical_potentials_from_elements_at_0_K_eV": {"Nb": -2.9}, "in_equilibrium_with": ["solid Ag₂Se from the Materials Project", "solid NbSe₃ from the Materials Project", "solid Cu₃NbSe₄ from the Materials Project"]}, "opposite_growth": {"chemical_potentials_from_elements_at_0_K_eV": {"Nb": -2.52}, "in_equilibrium_with": ["solid Ag₂Se from the Materials Project", "solid NbSe₂ from the Materials Project", "solid Cu₃NbSe₄ from the Materials Project"], "adds_to_formation_energy_eV": 0.38}, "unpaired_electrons": {"+1": 0, "0": 1, "-1": null, "-2": null}}, "ground_state": {"method": "r²SCAN+rVV10", "program": "our DFT code", "energy_above_hull_meV_per_atom": 0, "magnetic_order": "none"}, "notes_on_the_results": {"notes": ["Aligned by the mean electrostatic potential, HSE06's valence-band top lies 0.42 eV below r²SCAN+rVV10's, and its conduction-band bottom 0.21 eV above r²SCAN+rVV10's, whose gap is 1.40 eV with the supercell's settings. Unless it is said below, a deep level stays put while those edges move, so its depth changes by that edge's shift.", "At a charge of −2, with one unpaired electron and 43% of the atoms' spin on two Se, its 4 nearest Se (at first 2.46 Å away) move by up to 0.6 Å outwards and 0.9 Å inwards, and its 4 nearest Cu (at first 2.82 Å away) move about 0.1 Å inwards, and two Se have formed a bond of 2.52 Å. At a charge of −1, with two unpaired electrons and 72% of the atoms' spin on three Se and two Cu, its 4 nearest Se (at first 2.46 Å away) move about 0.05 Å inwards, and its 4 nearest Cu (at first 2.82 Å away) move about 0.15 Å inwards. At a charge of 0, with one unpaired electron and 62% of the atoms' spin on two Se and one Cu, one Se atom nearby moves 1.0 Å towards the site, and then has 2 Cu at 2.38 Å, 1 Se at 2.42 Å and 1 Ag at 2.63 Å, while one other Se atom moves 1.0 Å towards the site. At a charge of +1, one Se atom nearby moves 2.4 Å, into the empty site, and then has 2 Cu at 2.31 to 2.49 Å, 2 Se at 2.41 to 2.70 Å and 1 Ag at 2.87 Å.", "At a charge of −3 or above, the vacancy's holes can bond the anions around it in many ways. So further starting structures brought those anions together, or moved one towards the empty site. The most promising new structures, if any, were also relaxed in r²SCAN+rVV10, and count where it finds them clearly lower. A still lower one isn't ruled out. The spin isn't settled, since with four unpaired electrons the charge of −1 lies only about 0.15 eV higher than with two.", "This method gives each carrier all of its band edge's move from r²SCAN to HSE06, or none of it, though a carrier may really take a part. Carriers that several atoms near the defect share are given none, which may leave the calculated state too low at a charge of +3, +2, +1, 0, −1, −2 and −4. Carriers in a wide orbital are given all of it, which raises the calculated state by 0.8 eV at a charge of +3 and 0.4 eV at +2, and may be too much. So the energy at a charge of +3, +2, +1, 0 or −1 turns on that, and isn't settled. That leaves the list of stable charges, the formation energy in mid-gap and the levels (+1/0), (0/−1) and (−1/−2) unsettled.", "These further numbers aren't settled. At a charge of −2 the search for a trapped hole found one that is bound, but only 20% of it lies on its leading atom.", "With the Fermi level at the conduction-band bottom, Cu on Nb's site and a distant vacancy of Cu together seem to cost less, so there this vacancy may turn into such a pair.", "These numbers aren't settled, and are only for information. The charges that came out stable are +1, 0, −1 and −2. With the Fermi level at the valence-band top, the formation energy came out at 3.98 eV at a charge of +3, 3.08 eV at +2, 2.59 eV at +1, 2.86 eV at 0 and 3.74 eV at −1.", "With the Fermi level at the valence-band top, the formation energy is 12.47 eV at a charge of −5. By these runs that charge is never stable, and in a larger cell the defect may not keep it.", "The size correction reaches 4.2 eV, so the energy at a charge of −3 and −4 is less sure. Each charge's spin was chosen at a k-point that splits degenerate levels, and in PBEsol unless another came close there, so a higher one may be the true one. At a charge of +1 it has in effect become Se on Nb's site beside a vacancy of Se. No barrier to that change was calculated, so a plain vacancy may persist, with other levels. Only the nearest neighbours are listed, so longer bonds may be left out.", "Separate calculations, on this crystal or similar ones, suggest that, at a charge of −1 or −2, the vacancy may have a lower structure than this search found, in which an atom of another element has left its own site for the empty one. So the values that this is estimated to change most aren't given, and others may be off by some tenths of an eV. The other values and notes are for the structures that were found, which may persist behind a barrier that wasn't calculated."], "on_the_method": {"known_error": "This sort of defect wasn't checked systematically, but donors' levels deeper than 0.1 eV were 0.4 eV from measured ones on average, and anion vacancies' 0.6 eV; formation energies were 0.5 eV off for Schottky and Frenkel pairs, nearly all in halides, and a like calculation of neutral oxygen vacancies was 0.8 eV off."}}, "run_times": {"this_property": ["Our DFT code, r²SCAN single point, 2 runs (8 atoms): 7 s (48 k-points) and 19 s (192 k-points) on 4 vCPUs (AMD EPYC).", "Our DFT code, r²SCAN single point with band energies, 2 runs (8 atoms, 48 k-points): 14 s (bands at 20 k-points) and 38 s (bands at 41 k-points) on 4 vCPUs.", "Our DFT code, HSE06 single point with band energies (8 atoms, 5×5×5 k-mesh, bands at 7 k-points): 2.3 min on 16 vCPUs (Intel Xeon).", "Our DFT code, r²SCAN single point with band energies (8 atoms, 5×5×5 k-mesh, bands at 4 k-points): 8 s on 4 vCPUs (AMD EPYC).", "Our DFT code, r²SCAN DFPT Γ-point phonons, permittivity and Born charges with their ground state (8 atoms, 5×5×5 k-mesh, further k-points of its own for the field's response): 36 s on 16 vCPUs (Intel Xeon).", "pydefect, finite-size charge corrections, 68 runs: 1 to 3 s each on 4 vCPUs (AMD EPYC), summing to 2.4 min.", "Its runs, timed or not, include those on the perfect crystal, and any on an element, but not those behind its hull of competing phases."]}}